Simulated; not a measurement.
{"formula": "HfNiIrSn", "space_group": "F-43m", "property": "plasma frequency and Fermi velocity", "method": {"name": "r²SCAN", "program": "The DFT code and BoltzTraP2 26.3.1", "known_error": "In our tests on 28 metals, its plasma frequencies missed the measured ones by 13% in the median and were mostly too high, most of all in the magnets Fe and FeSn, at 1.7 and 2.6 times the measured."}, "notes": ["BoltzTraP2 interpolated the bands from 120 irreducible k-points. The sums over the Fermi surface are at 300 K, without spin–orbit coupling. The plasma frequency is Drude's, unscreened. All electrons are taken to have one mean free path λ, which isn't calculated. Correlations that make electrons heavier are left out."], "values": {"plasma_frequency_eV": 4.2, "rms_fermi_velocity_1e5_m_per_s": 4.23, "resistivity_times_mean_free_path_1e-16_ohm_m2": 12.0}, "structure": {"cell": {"a": 6.389}, "sites": [["Hf", "4a", 0, 0, 0], ["Ni", "4c", 0.25, 0.25, 0.25], ["Ir", "4d", 0.75, 0.75, 0.75], ["Sn", "4b", 0.5, 0.5, 0.5]], "relaxed_in": "r²SCAN", "starting_structure": "a calculated one from the Alexandria database"}, "ground_state": {"method": "r²SCAN", "program": "dft", "energy_above_hull_meV_per_atom": 125, "magnetic_order": "none"}, "notes_on_the_results": {"notes": ["On their own k-mesh, these sums have 0.62 states per eV and atom at the Fermi level."]}, "run_times": {"this_property": ["r²SCAN single point with band energies, 3 runs (4 atoms, 9×9×9 k-mesh): from 9 s (bands at 47 k-points) to 38 s (bands at 320 k-points) on 4 vCPUs (Intel Xeon), summing to 66 s.", "BoltzTraP2, band interpolation and Boltzmann transport, 2 runs (4 atoms, 3 bands): 5 s (47 irreducible k-points) and 5 s (120 irreducible k-points) on 4 vCPUs (AMD EPYC).", "Together these used 5.1 vCPU-minutes."]}}